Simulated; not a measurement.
{"formula": "HgIn4P4S", "space_group": "R3m", "property": "point defect", "of": {"defect": "Hg vacancy"}, "method": {"name": "r²SCAN+rVV10 supercell at one k-point, searched from several starting structures in PBEsol, corrected for its size, and set against HSE06's band edges", "program": "VASP 6.6.1, with our DFT code for the band edges and the permittivity, and pydefect 0.10.1 for the correction", "known_error": "This sort of defect wasn't checked systematically, but donors' levels deeper than 0.1 eV were 0.4 eV from measured ones on average, and anion vacancies' 0.6 eV, and localised holes were up to 0.8 eV too deep; formation energies were 0.5 eV off for Schottky and Frenkel pairs, nearly all in halides, and a like calculation of neutral oxygen vacancies was 0.8 eV off."}, "notes": ["Charges from +2 to −2 were calculated, in a supercell of 70 atoms whose images lie 11.0 Å apart. There, at one mean-value k-point, away from Γ, VASP relaxed 25 defect structures with PBEsol, and then, with r²SCAN+rVV10, the best at each charge that the defect held. A relaxation stops, often at its first step in the second functional, once it is predicted to gain under 4 meV more in the first or 8 meV in the second, and that gain is counted. One that runs out of steps may have up to 50 meV left. The size correction (after Kumagai and Oba) uses a static permittivity of 13.1 to 15.1 by axis.", "At a charge of 0 or above, the vacancy's holes can bond the anions around it in many ways. So further starting structures brought those anions together, or moved one towards the empty site. The most promising new structures, if any, were also relaxed in r²SCAN+rVV10, and count where it finds them clearly lower. A still lower one isn't ruled out.", "The remaining notes are on the crystal's structure and ground state.", "Without spin–orbit coupling, a narrow gap in r²SCAN+rVV10 of a compound of Sb, Te, Hg or Tl can be too wide as well as too narrow."], "caution": "Some of these results are doubtful; see the notes after them.", "structure": {"cell": {"a": 4.158, "c": 51.099}, "sites": [["Hg", "3a", 0, 0, 0], ["In", "3a", 0, 0, 0.1974], ["In", "3a", 0, 0, 0.3976], ["In", "3a", 0, 0, 0.5969], ["In", "3a", 0, 0, 0.7975], ["P", "3a", 0, 0, 0.0481], ["P", "3a", 0, 0, 0.2474], ["P", "3a", 0, 0, 0.4477], ["P", "3a", 0, 0, 0.8475], ["S", "3a", 0, 0, 0.6455]], "relaxed_in": "r²SCAN+rVV10", "starting_structure": "a calculated one, made by putting other elements into a structure from the Materials Project or the Crystallography Open Database and relaxing it with the learned potential PET-OMat"}, "values": {"host_band_gap_eV": 1.17, "stable_charges": [2, -1, -2], "transition_levels": [{"charges": "+2/-1", "above_valence_band_eV": 0.34, "below_conduction_band_eV": 0.83}, {"charges": "-1/-2", "above_valence_band_eV": 0.54, "below_conduction_band_eV": 0.63, "kind": "hole localised at the defect"}], "formation_energy_with_fermi_level_at_valence_band_top_eV": {"+2": 1.71, "+1": 2.63, "0": 2.72, "-1": 2.73, "-2": 3.27}, "formation_energy_with_fermi_level_in_mid_gap_eV": 2.1, "growth_for_these_energies": {"favours_the_defect": "most", "chemical_potentials_from_elements_at_0_K_eV": {"Hg": 0.0}, "in_equilibrium_with": ["the phases into which the crystal would decompose, in its place", "elemental Hg"]}, "unpaired_electrons": {"+2": 0, "-1": 1, "-2": 0}, "capture_of_a_carrier": {"charge_before": -1, "captures": "electron", "zero_phonon_line_eV": 0.63, "relaxation_energy_eV": 0.48, "mean_phonon_energy_meV": 15, "huang_rhys_factor": 31.2, "classical_barrier_to_nonradiative_capture_eV": 0.01, "emission_peak_if_radiative_eV": null, "emission_width_at_300_K_eV": null}}, "ground_state": {"method": "r²SCAN+rVV10", "program": "our DFT code", "energy_above_hull_meV_per_atom": 26, "magnetic_order": "none"}, "notes_on_the_results": {"notes": ["Aligned by the mean electrostatic potential, HSE06's valence-band top lies 0.24 eV below r²SCAN+rVV10's, and its conduction-band bottom 0.16 eV above r²SCAN+rVV10's, whose gap is 0.77 eV with the supercell's settings. These values leave out spin–orbit coupling, which narrows the ground state's gap by 0.04 eV. Unless it is said below, a deep level stays put while those edges move, so its depth changes by that edge's shift.", "The level (+2/−1) takes more than one electron at once (negative U), and there the charge +1 lies 0.58 eV higher and 0 lies 0.34 eV higher. At the level (−1/−2) the hole is localised on a single P (one with 3 In neighbours). Its energy is taken from the orbital that it empties, in the distorted cell with that orbital filled, since r²SCAN would spread it out, and moves with the valence-band top from r²SCAN to HSE06.", "At a charge of −2, its nearest P (at first 2.46 Å away) moves about 0.35 Å inwards, and its 3 nearest S (at first 2.63 Å away) move about 0.15 Å inwards. At a charge of +2, one P atom nearby moves 2.8 Å, into the empty site, and then has 3 S at 2.16 Å. At a charge of −1 the defect has the localised hole. 59% of its orbital is on one P. The P's 3 bonds to In, of 2.51 Å, lengthen by 0.02 Å. The P moves 0.45 Å relative to those neighbours.", "At a charge of 0 it or the atoms near it can rearrange, but the best such structure that was found misses being stable by 0.34 eV where it comes nearest: one S atom nearby moves 1.1 Å, and then has 1 S at 2.09 Å, while one other S atom moves 1.0 Å.", "These energies put the crystal 26 meV per atom above its competing phases of other formulas, which is within the functional's error, so it is taken as level with them, which narrows the chemical potentials' range or fixes them.", "At a charge of −1 the defect can capture an electron from the conduction-band bottom, which frees 0.63 eV. The atoms then move, by 5.2 amu^½ Å in mass-weighted distance, and give 0.48 eV to phonons, so the emission peaks at 0.15 eV. Of that relaxation, 0.04 eV is the correction for the cell's size, mostly for the ions' polarisation beyond it. The motion and its forces are only those within the cell. By the forces that set off that motion, the phonons' mean energy is 15 meV, and so the Huang–Rhys factor is 31. That makes the band 0.20 eV wide at half its height in the cold, and 0.38 eV at 300 K. The two states' parabolas cross 0.01 eV up, which is the classical barrier to capture without light. Any error in HSE06's gap passes into these energies. Stiff modes rule the phonons' mean energy, so the Huang–Rhys factor is a lower bound. By these energies so much of what the capture frees goes to phonons that it would hardly give light, so its peak and width are only for information. In our tests in GaN, this method's emission peaks were 0.15 to 0.9 eV too low.", "At a charge of +2 it has in effect become P on Hg's site beside a vacancy of P. No barrier to that change was calculated, so a plain vacancy may persist, with other levels. Only the nearest neighbours are listed, so longer bonds may be left out."]}, "run_times": {"this_property": ["Our DFT code, r²SCAN single point, 2 runs (10 atoms): 12 s (49 k-points) and 19 s (196 k-points) on 4 vCPUs (AMD EPYC).", "Our DFT code, r²SCAN single point with band energies, 2 runs (10 atoms, 121 k-points): 11 s (bands at 3 k-points) and 28 s (bands at 72 k-points) on 4 vCPUs (AMD EPYC).", "Our DFT code, HSE06 single point with band energies (10 atoms, 100 k-points, bands at 1 k-point): 29 min on 16 vCPUs (AMD EPYC).", "Our DFT code, r²SCAN single point with band energies (10 atoms, 100 k-points, bands at 4 k-points): 9 s on 4 vCPUs (AMD EPYC).", "Our DFT code, r²SCAN DFPT Γ-point phonons, permittivity and Born charges with their ground state (10 atoms, 121 k-points, 800-point k-mesh for the density and further k-points of its own for the field's response): 1.8 min on 16 vCPUs (AMD EPYC).", "pydefect, finite-size charge corrections, 27 runs: 2 to 6 s each on 4 vCPUs (Intel Xeon), summing to 1.7 min.", "Its runs, timed or not, include those on the perfect crystal, and any on an element, but not those behind its hull of competing phases."]}}